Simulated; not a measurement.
{"formula": "FeHC5O4", "space_group": "C2/m", "property": "infrared spectrum", "method": {"name": "r²SCAN+U (U = 2.5 eV on Fe), from the harmonic vibrations at Γ and the Born charges, with those charges from Berry phases, and with the electronic permittivity in HSE06", "program": "dft", "known_error": "In our tests of r²SCAN on 200 measured infrared and Raman lines of 41 crystals, half of the frequencies were within 1.6% and nine in ten within 7%, soft ones worst, but no intensity was compared with a measurement; none of those tests was on a magnet or was in r²SCAN+U."}, "notes": ["By symmetry, the optical modes are 17Ag + 16Bg, seen in Raman spectra alone; and 14Au + 16Bu, seen in infrared spectra alone.", "Only a few kinds of bond are examined in naming a mode's motion, so it may also stretch others.", "The magnetic order has less symmetry than the atoms, and the modes are averaged over its domains, so any splitting that it causes is left out.", "The lines are at their harmonic, transverse frequencies. Stability away from Γ wasn't calculated. Intensities are areas, averaged over directions and for a mole of the formula as it's written. A relative one has the largest as 100, and is null where symmetry forbids the line. Brackets give the direction of the field that is absorbed. Only the main shares of the kinetic energy are given.", "Harmonic stretches of bonds to H lie several per cent above the real ones.", "HSE06, or a U, can also open a gap in a crystal that is really a metal, and an insulator's response then doesn't apply to it.", "The remaining notes are on the crystal's structure and ground state.", "Without a U, r²SCAN can turn an insulating oxide or halide with moments into a metal.", "r²SCAN can give a metal moments that are too large, or that the real one lacks, and can choose the wrong order."], "caution": "Some of these results are doubtful; see the notes after them.", "structure": {"cell": {"a": 6.183, "b": 17.401, "c": 4.611, "beta": 116.25}, "sites": [["Fe", "4g", 0, 0.2092, 0], ["H", "4i", 0.1908, 0, 0.4371], ["C", "4i", 0.3288, 0, 0.6844], ["C", "8j", 0.0893, 0.4297, 0.1618], ["C", "8j", 0.2122, 0.3603, 0.3504], ["O", "8j", 0.201, 0.135, 0.347], ["O", "8j", 0.2384, 0.3004, 0.2065]], "relaxed_in": "r²SCAN", "starting_structure": "a measured one from the Crystallography Open Database"}, "values": {"infrared_active_lines": 30, "strongest_line_cm-1": 1542, "its_intensity_km_per_mol": 2635, "total_intensity_km_per_mol": 6792, "highest_polar_longitudinal_frequency_cm-1": 3214, "lines": [{"frequency_cm-1": 98, "symmetry": "Bg", "relative_intensity": null, "raman_active": true, "kinetic_energy": "O 58%, C 28%", "motion": "turns C₁₀H₂O₈ groups"}, {"frequency_cm-1": 116, "symmetry": "Bu (⊥ b)", "relative_intensity": 0, "raman_active": false, "kinetic_energy": "C 54%, Fe 36%"}, {"frequency_cm-1": 137, "symmetry": "Bg", "relative_intensity": null, "raman_active": true, "kinetic_energy": "Fe 48%, O 37%"}, {"frequency_cm-1": 162, "symmetry": "Au (∥ b)", "relative_intensity": 0, "raman_active": false, "kinetic_energy": "O 84%", "motion": "bends C₁₀H₂O₈ groups"}, {"frequency_cm-1": 163, "symmetry": "Ag", "relative_intensity": null, "raman_active": true, "kinetic_energy": "Fe 56%, O 40%"}, {"frequency_cm-1": 167, "symmetry": "Ag", "relative_intensity": null, "raman_active": true, "kinetic_energy": "O 39%, C 31%, Fe 27%", "motion": "turns C₁₀H₂O₈ groups"}, {"frequency_cm-1": 171, "symmetry": "Bu (⊥ b)", "relative_intensity": 2, "raman_active": false, "kinetic_energy": "O 76%", "motion": "bends C₁₀H₂O₈ groups"}, {"frequency_cm-1": 173, "symmetry": "Bg", "relative_intensity": null, "raman_active": true, "kinetic_energy": "O 52%, Fe 42%"}, {"frequency_cm-1": 179, "symmetry": "Bu (⊥ b)", "relative_intensity": 8, "raman_active": false, "kinetic_energy": "O 49%, Fe 47%"}, {"frequency_cm-1": 193, "symmetry": "Au (∥ b)", "relative_intensity": 1, "raman_active": false, "kinetic_energy": "O 88%", "motion": "bends C₁₀H₂O₈ groups"}, {"frequency_cm-1": 198, "symmetry": "Ag", "relative_intensity": null, "raman_active": true, "kinetic_energy": "O 74%, C 15%", "motion": "bends C₁₀H₂O₈ groups"}, {"frequency_cm-1": 202, "symmetry": "Bg", "relative_intensity": null, "raman_active": true, "kinetic_energy": "Fe 54%, O 31%", "motion": "stretches Fe–O"}, {"frequency_cm-1": 222, "symmetry": "Bg", "relative_intensity": null, "raman_active": true, "kinetic_energy": "O 66%, Fe 24%", "motion": "bends C₁₀H₂O₈ groups"}, {"frequency_cm-1": 238, "symmetry": "Ag", "relative_intensity": null, "raman_active": true, "kinetic_energy": "C 46%, O 45%", "motion": "bends C₁₀H₂O₈ groups"}, {"frequency_cm-1": 259, "symmetry": "Bu (⊥ b)", "relative_intensity": 2, "raman_active": false, "kinetic_energy": "O 78%", "motion": "bends C₁₀H₂O₈ groups"}, {"frequency_cm-1": 260, "symmetry": "Au (∥ b)", "relative_intensity": 6, "raman_active": false, "kinetic_energy": "Fe 52%, O 26%, C 22%"}, {"frequency_cm-1": 276, "symmetry": "Bu (⊥ b)", "relative_intensity": 4, "raman_active": false, "kinetic_energy": "C 39%, Fe 33%, O 26%", "motion": "stretches Fe–O"}, {"frequency_cm-1": 284, "symmetry": "Bg", "relative_intensity": null, "raman_active": true, "kinetic_energy": "O 70%, C 29%", "motion": "bends C₁₀H₂O₈ groups"}, {"frequency_cm-1": 335, "symmetry": "Ag", "relative_intensity": null, "raman_active": true, "kinetic_energy": "O 84%", "motion": "bends C₁₀H₂O₈ groups"}, {"frequency_cm-1": 338, "symmetry": "Bg", "relative_intensity": null, "raman_active": true, "kinetic_energy": "C 69%, O 28%", "motion": "bends C₁₀H₂O₈ groups"}, {"frequency_cm-1": 354, "symmetry": "Au (∥ b)", "relative_intensity": 3, "raman_active": false, "kinetic_energy": "O 76%, C 15%", "motion": "bends C₁₀H₂O₈ groups"}, {"frequency_cm-1": 378, "symmetry": "Bu (⊥ b)", "relative_intensity": 0, "raman_active": false, "kinetic_energy": "O 70%, C 27%", "motion": "bends C₁₀H₂O₈ groups"}, {"frequency_cm-1": 391, "symmetry": "Ag", "relative_intensity": null, "raman_active": true, "kinetic_energy": "O 73%, C 26%", "motion": "bends C₁₀H₂O₈ groups"}, {"frequency_cm-1": 416, "symmetry": "Bg", "relative_intensity": null, "raman_active": true, "kinetic_energy": "O 57%, C 27%", "motion": "bends C₁₀H₂O₈ groups"}, {"frequency_cm-1": 453, "symmetry": "Bu (⊥ b)", "relative_intensity": 0, "raman_active": false, "kinetic_energy": "C 67%, H 18%", "motion": "bends C₁₀H₂O₈ groups"}, {"frequency_cm-1": 468, "symmetry": "Au (∥ b)", "relative_intensity": 1, "raman_active": false, "kinetic_energy": "O 58%, C 42%", "motion": "bends C₁₀H₂O₈ groups"}, {"frequency_cm-1": 524, "symmetry": "Ag", "relative_intensity": null, "raman_active": true, "kinetic_energy": "O 73%, C 23%", "motion": "bends C₁₀H₂O₈ groups"}, {"frequency_cm-1": 552, "symmetry": "Au (∥ b)", "relative_intensity": 3, "raman_active": false, "kinetic_energy": "O 59%, C 39%", "motion": "bends C₁₀H₂O₈ groups"}, {"frequency_cm-1": 622, "symmetry": "Bu (⊥ b)", "relative_intensity": 4, "raman_active": false, "kinetic_energy": "O 54%, C 41%", "motion": "bends C₁₀H₂O₈ groups"}, {"frequency_cm-1": 645, "symmetry": "Au (∥ b)", "relative_intensity": 1, "raman_active": false, "kinetic_energy": "C 67%, O 32%", "motion": "bends C₁₀H₂O₈ groups"}, {"frequency_cm-1": 683, "symmetry": "Ag", "relative_intensity": null, "raman_active": true, "kinetic_energy": "C 83%", "motion": "bends C₁₀H₂O₈ groups"}, {"frequency_cm-1": 689, "symmetry": "Bg", "relative_intensity": null, "raman_active": true, "kinetic_energy": "C 65%, O 30%", "motion": "bends C₁₀H₂O₈ groups"}, {"frequency_cm-1": 714, "symmetry": "Ag", "relative_intensity": null, "raman_active": true, "kinetic_energy": "C 82%", "motion": "bends C₁₀H₂O₈ groups"}, {"frequency_cm-1": 731, "symmetry": "Bg", "relative_intensity": null, "raman_active": true, "kinetic_energy": "O 56%, C 43%", "motion": "bends C₁₀H₂O₈ groups"}, {"frequency_cm-1": 767, "symmetry": "Bu (⊥ b)", "relative_intensity": 4, "raman_active": false, "kinetic_energy": "C 77%", "motion": "bends C₁₀H₂O₈ groups"}, {"frequency_cm-1": 804, "symmetry": "Bu (⊥ b)", "relative_intensity": 3, "raman_active": false, "kinetic_energy": "O 57%, C 43%", "motion": "bends C₁₀H₂O₈ groups"}, {"frequency_cm-1": 819, "symmetry": "Bg", "relative_intensity": null, "raman_active": true, "kinetic_energy": "C 86%", "motion": "bends C₁₀H₂O₈ groups"}, {"frequency_cm-1": 826, "symmetry": "Ag", "relative_intensity": null, "raman_active": true, "kinetic_energy": "O 57%, C 42%", "motion": "stretches C–C symmetrically"}, {"frequency_cm-1": 837, "symmetry": "Ag", "relative_intensity": null, "raman_active": true, "kinetic_energy": "C 76%", "motion": "bends C₁₀H₂O₈ groups"}, {"frequency_cm-1": 843, "symmetry": "Au (∥ b)", "relative_intensity": 0, "raman_active": false, "kinetic_energy": "C 83%, O 17%", "motion": "bends C₁₀H₂O₈ groups"}, {"frequency_cm-1": 865, "symmetry": "Au (∥ b)", "relative_intensity": 1, "raman_active": false, "kinetic_energy": "O 50%, C 45%", "motion": "stretches C–C"}, {"frequency_cm-1": 965, "symmetry": "Bu (⊥ b)", "relative_intensity": 0, "raman_active": false, "kinetic_energy": "H 65%, C 34%", "motion": "bends C₁₀H₂O₈ groups"}, {"frequency_cm-1": 965, "symmetry": "Ag", "relative_intensity": null, "raman_active": true, "kinetic_energy": "H 66%, C 33%", "motion": "bends C₁₀H₂O₈ groups"}, {"frequency_cm-1": 1015, "symmetry": "Bg", "relative_intensity": null, "raman_active": true, "kinetic_energy": "C 60%, O 39%", "motion": "stretches C–C"}, {"frequency_cm-1": 1153, "symmetry": "Bu (⊥ b)", "relative_intensity": 0, "raman_active": false, "kinetic_energy": "C 76%, O 22%", "motion": "stretches C–C"}, {"frequency_cm-1": 1179, "symmetry": "Au (∥ b)", "relative_intensity": 0, "raman_active": false, "kinetic_energy": "H 62%, C 29%", "motion": "bends C₁₀H₂O₈ groups"}, {"frequency_cm-1": 1198, "symmetry": "Ag", "relative_intensity": null, "raman_active": true, "kinetic_energy": "C 80%, O 19%", "motion": "stretches C–C"}, {"frequency_cm-1": 1277, "symmetry": "Bg", "relative_intensity": null, "raman_active": true, "kinetic_energy": "H 79%, C 20%", "motion": "bends C₁₀H₂O₈ groups"}, {"frequency_cm-1": 1315, "symmetry": "Bu (⊥ b)", "relative_intensity": 6, "raman_active": false, "kinetic_energy": "C 76%, O 22%"}, {"frequency_cm-1": 1355, "symmetry": "Au (∥ b)", "relative_intensity": 81, "raman_active": false, "kinetic_energy": "C 66%, O 30%", "motion": "stretches C–O"}, {"frequency_cm-1": 1368, "symmetry": "Au (∥ b)", "relative_intensity": 3, "raman_active": false, "kinetic_energy": "C 93%", "motion": "stretches C–C antisymmetrically"}, {"frequency_cm-1": 1378, "symmetry": "Bg", "relative_intensity": null, "raman_active": true, "kinetic_energy": "C 66%, O 34%", "motion": "stretches C–O"}, {"frequency_cm-1": 1397, "symmetry": "Bu (⊥ b)", "relative_intensity": 11, "raman_active": false, "kinetic_energy": "C 88%", "motion": "stretches C–C"}, {"frequency_cm-1": 1445, "symmetry": "Ag", "relative_intensity": null, "raman_active": true, "kinetic_energy": "C 67%, O 32%", "motion": "stretches C–O symmetrically"}, {"frequency_cm-1": 1501, "symmetry": "Au (∥ b)", "relative_intensity": 3, "raman_active": false, "kinetic_energy": "C 73%, H 26%", "motion": "stretches C–C antisymmetrically"}, {"frequency_cm-1": 1521, "symmetry": "Bg", "relative_intensity": null, "raman_active": true, "kinetic_energy": "C 71%, O 28%", "motion": "stretches C–O antisymmetrically"}, {"frequency_cm-1": 1537, "symmetry": "Ag", "relative_intensity": null, "raman_active": true, "kinetic_energy": "C 78%, O 22%", "motion": "stretches C–O antisymmetrically"}, {"frequency_cm-1": 1542, "symmetry": "Bu (⊥ b)", "relative_intensity": 100, "raman_active": false, "kinetic_energy": "C 73%, O 27%", "motion": "stretches C–O antisymmetrically"}, {"frequency_cm-1": 1568, "symmetry": "Au (∥ b)", "relative_intensity": 8, "raman_active": false, "kinetic_energy": "C 72%, O 28%", "motion": "stretches C–O antisymmetrically"}, {"frequency_cm-1": 1591, "symmetry": "Ag", "relative_intensity": null, "raman_active": true, "kinetic_energy": "C 92%", "motion": "stretches C–C antisymmetrically"}, {"frequency_cm-1": 1621, "symmetry": "Bg", "relative_intensity": null, "raman_active": true, "kinetic_energy": "C 92%", "motion": "stretches C–C antisymmetrically"}, {"frequency_cm-1": 3214, "symmetry": "Bu (⊥ b)", "relative_intensity": 0, "raman_active": false, "kinetic_energy": "H 92%", "motion": "stretches C–H"}, {"frequency_cm-1": 3219, "symmetry": "Ag", "relative_intensity": null, "raman_active": true, "kinetic_energy": "H 92%", "motion": "stretches C–H"}]}, "ground_state": {"method": "r²SCAN", "program": "dft", "energy_above_hull_meV_per_atom": 166, "magnetic_order": "ferromagnetic", "kind_of_order_is_decided_in_this_method": false}, "notes_on_the_results": {"notes": ["In r²SCAN the gap is under 0.3 eV, so the crystal was relaxed again in r²SCAN+U, with a U of 2.5 eV on Fe. These results are for that crystal, and the structure that is given is the one from which it began. The new cell is 2.0% larger, and its gap on the k-mesh is 1.38 eV. In our tests HSE06's electronic permittivity was 5% below the measured one in MnO, and 7 to 25% below PBEsol+U's in four oxides.", "The second strongest line, at 1355 cm⁻¹, is 81% as strong as the strongest, so a small error could make them change places.", "The Born charges, as means over directions and each element's atoms, are 2.80 for Fe, 0.12 for H, 0.79 for C and −1.72 for O. A line's dipole needn't follow from the mean Born charges, since their principal values run from −0.70 to 3.40 for C and from −3.17 to −0.63 for O.", "The crystal has no gap in r²SCAN, and a separate run found one of 1.53 eV in HSE06.", "The remaining notes are on the crystal's structure and ground state.", "A distortion to a lower symmetry strains the crystal by up to 0.2% and shifts atoms by up to 0.05 Å, which is averaged out in the structure that is given."]}, "run_times": {"this_property": ["r²SCAN+U single point, 4 runs (spin-polarised): from 17 s (22 atoms, 192 k-points) to 57 s (44 atoms, 96 k-points) on 16 vCPUs (AMD EPYC), summing to 2.1 min.", "r²SCAN+U search for the lowest filling of the orbitals (44 atoms, 8 k-points, spin-polarised, light settings): 3.2 min on 16 vCPUs (AMD EPYC).", "r²SCAN+U relaxation (44 atoms, 30 k-points, spin-polarised, 7 steps): 71 s on 16 vCPUs (AMD EPYC).", "r²SCAN+U single point with band energies, 2 runs (22 atoms, 192 k-points, spin-polarised): 26 s (bands at 45 k-points) and 32 s (bands at 187 k-points) on 16 vCPUs (AMD EPYC).", "r²SCAN+U finite-difference Γ-point phonons with their ground state (22 atoms, 120 k-points, spin-polarised): 22 min on 16 vCPUs (AMD EPYC).", "r²SCAN+U single point with Berry-phase polarisation, 67 runs (22 atoms, 224 k-points, spin-polarised): 30 to 80 s each on 16 vCPUs, summing to 65 min.", "HSE06 single point (22 atoms, 40 k-points, spin-polarised): 13 min on 16 vCPUs (Intel Xeon).", "HSE06 DFPT permittivity and Born charges with their ground state (22 atoms, 40 k-points, further k-points of its own for the field's response, spin-polarised): 6.3 min on 32 vCPUs (AMD EPYC).", "Together these used 32 vCPU-hours."]}}